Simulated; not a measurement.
{"formula": "Ca3SiO", "space_group": "Pnma", "property": "point defect", "of": {"defect": "interstitial H"}, "method": {"name": "HSE06 supercell at one k-point, with the atoms held where r²SCAN left them after a search in PBEsol, and corrected for its size", "program": "VASP 6.6.1, with our DFT code for the band gap and the permittivities, and pydefect 0.10.1 for the correction", "known_error": "Hydrogen's levels were 0.09 eV from measured ones on average in eight semiconductors."}, "notes": ["Only its likeliest places were calculated, so a lower one may have been missed. Only the nearest neighbours are listed, so longer bonds may be left out.", "A shallow level's depth isn't the hybrid's own, since the model takes its mass and permittivity from the study in r²SCAN."], "caution": "Some of these results are doubtful; see the notes after them.", "structure": {"cell": {"a": 6.638, "b": 9.396, "c": 6.656}, "sites": [["Ca", "4c", -0.0016, 0.25, 0.035], ["Ca", "8d", 0.2366, 0.5177, 0.2634], ["Si", "4c", 0.0055, 0.25, 0.5009], ["O", "4a", 0, 0, 0]], "relaxed_in": "r²SCAN", "starting_structure": "a measured one from the Crystallography Open Database"}, "values": {"host_band_gap_eV": 0.61, "stable_charges": [1, 0], "transition_levels": [{"charges": "+1/0", "above_valence_band_eV": 0.61, "below_conduction_band_eV": 0.0, "kind": "shallow donor"}]}, "ground_state": {"method": "r²SCAN", "program": "our DFT code", "energy_above_hull_meV_per_atom": 0, "magnetic_order": "none"}, "notes_on_the_results": {"notes": ["Charges from +1 to −1 were calculated, in a supercell of 80 atoms whose images lie 13.3 Å apart. There, at one mean-value k-point, away from Γ, VASP relaxed twelve defect structures with PBEsol, and then, with r²SCAN, the best at each charge that the defect held. A relaxation stops, often at its first step in the second functional, once it is predicted to gain under 4 meV more in the first or 8 meV in the second, and that gain is counted. One that runs out of steps may have up to 50 meV left. The size correction (after Kumagai and Oba) uses a static permittivity of 28 to 32 by axis, from our DFT code's perturbation theory with r²SCAN. That functional gives this crystal a direct gap of only 0.33 eV, so the permittivity is a rough one, from a coarse k-mesh that avoids the points of high symmetry.", "VASP then ran HSE06 on three of the defect's structures and on the perfect cell, with the atoms held. Those are the states that were stable in r²SCAN or might become so, and the hybrid hasn't tested any other charge. The valence-band top is the perfect cell's highest level, moved by r²SCAN's step from its k-point to the true top, and the gap of 0.6 eV is HSE06's by our DFT code.", "As the Fermi level rises through the gap, the defect's charge goes from +1 to 0. (+1/0) is shallow: no deeper state of its electron was found, and a hydrogen-like model with a calculated band mass of 0.18 free-electron masses binds it by under 0.01 eV. No negative state was found to be stable in the gap (though the crossing (+1/−1) lies only 0.01 eV inside the conduction band).", "Counting from the valence-band top, the study from r²SCAN's energies, in the same gap, has (+1/−1) at 0.58 eV.", "At a charge of +1, it has 1 Si at 1.60 Å.", "The remaining notes are on the crystal's structure and ground state.", "In r²SCAN, a gap as narrow as this crystal's is often half the real one, or less."]}, "run_times": {"this_property": ["Our DFT code, r²SCAN single point (20 atoms, 24 k-points): 11 s on 4 vCPUs (AMD EPYC).", "Our DFT code, HSE06 single point (20 atoms, 32 k-points): 1.8 min on 16 vCPUs (AMD EPYC).", "Our DFT code, r²SCAN single point with band energies (20 atoms, 54 k-points, bands at 4 k-points): 20 s on 4 vCPUs (AMD EPYC).", "Our DFT code, r²SCAN DFPT permittivity and Born charges with their ground state (20 atoms, 24 k-points): 2.4 min on 16 vCPUs (AMD EPYC).", "Our DFT code, r²SCAN DFPT Γ-point phonons with their ground state (20 atoms, 24 k-points): 23 min on 16 vCPUs (AMD EPYC).", "pydefect, finite-size charge corrections, 14 runs: 2 to 4 s each on 4 vCPUs, summing to 37 s.", "Its runs, timed or not, include those on the perfect crystal, and the semilocal search for the defect's structures."]}}